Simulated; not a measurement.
{"material": "amorphous SiO₂/largely crystalline HfO₂ with an oxide layer of 75% Ge and 25% Ba", "family": "dipole layers between amorphous silica and largely crystalline hafnia", "design": {"dopant": "Ba", "codopant": "Ge", "share": 75}, "added_cations_1e14_per_cm2": {"Ba": 1.81, "Ge": 5.44}, "method": "Learned potentials made this structure. NEP89 quenched the two films, and PET-MAD relaxed them, and then, with every mass set to 25 u, melted the middle of the stack at 5000 K, held it at 3200 K for 4.5 ps, cooled it to 1400 K in 9 ps and then to 100 K, and relaxed it. r²SCAN at 500 eV (PAW, Γ point, dipole correction) then relaxed it for up to 12 steps, towards 0.12 eV/Å. Atoms tagged 0 stayed where the potentials put them, and those tagged 2 moved as one body. The undoped stacks' and crystalline oxides' values were calculated beforehand in the DFT code, with the same PAW files. A threshold shift is the vacuum step of a blank, which is the same stack with a layer of HfO₂, less this stack's.", "check_against_measurements": "This method missed its check: for six elements, differences between mean shifts were 0.32 V off, where 0.25 was allowed and predicting no change gives 0.44. That supports a large change's direction, and not its size. The other quantities are unchecked. No measured shift was compared for Ba. No measured shift was compared for Ge.", "limits": "There is no silicon channel, gate metal or fixed charge, and the layer was put at the interface by hand. The potentials have no explicit long-range electrostatics. PET-MAD's energies favour large dipoles more than r²SCAN's do, so it probably exaggerates differences between layers. The slab's free faces can set its gap. The melt's height is fixed by an assumed volume for each oxide, which the added thickness mostly repeats.", "note": "This is one small glass. Its step scatters from glass to glass by 0.6 to 1.2 V, depending on the layer, so only the mean of many is a prediction. A state's shares are as the DFT code divides it among the atoms, and another division would give other shares.", "zero_of_the_shifts": "The blank only adds HfO₂ to HfO₂, which should shift nothing, yet its vacuum step lies 0.26 ± 0.05 V from that of the stack with no layer, for an unknown cause. So the zero of these shifts is unsure by about that much, and those from the blank were mostly more negative than the measured ones.", "threshold_shift_of_all_cells_V": {"mean": -0.513, "standard_error": 0.077, "cells": 126, "mean_from_the_stack_with_no_layer": -0.243}, "r2SCAN": {"vacuum_step_hafnia_less_silica_eV": -1.611, "slab_gap_eV": 3.295, "highest_filled_state_shares": {"Si": 0.04, "O": 0.94, "Hf": 0.0, "Ba": 0.01, "Ge": 0.0}, "lowest_empty_state_shares": {"Si": 0.03, "O": 0.6, "Hf": 0.1, "Ba": 0.01, "Ge": 0.26}, "threshold_shift_V": -0.083, "largest_force_left_eV_per_angstrom": 0.109, "dopants": {"Ba": {"effective_coordination_number": 4.3, "oxygen_bond_angstrom": 2.672, "share_of_its_oxygens_on_Si": 0.45, "share_of_its_oxygens_on_Hf": 0.36}, "Ge": {"effective_coordination_number": 3.91, "oxygen_bond_angstrom": 1.756, "share_of_its_oxygens_on_Si": 0.4, "share_of_its_oxygens_on_Hf": 0.4}}, "Si_O_Si_bridges": 43, "oxygens_on_one_Si": 10, "O_O_bonds": 0}, "structure_from_the_learned_potentials": {"cell_angstrom": [10.5, 10.5, 29.0], "elements": "Si O O O O O Si O O O O O Si Si O Si O O O Si O O O Si O Si Si Si O O Si Si O Si Si Si O O O Si Si O Si O O Si O O O O O Si O Si O O O O Si O Si O Si O O O O O O O O O O O O O O O Hf Hf O O O O O Hf Hf Hf Hf O O O O O O O Hf O Hf Hf O Hf O Hf Hf O O O O O Hf O O O O O O Hf O O O Hf O O Hf Hf O Hf O O Hf O Hf Hf O Hf O O O O O O Hf Hf O O Ba O O O O O Ba O Ge O O O Ge Ge O Ge Ge Ge O O", "tags": "1101111100111111100001001000011101100010000010000010101010100010111001111112221212212121112122112122222122211121121221121211111222122122111222111111111111111111111111", "positions_angstrom": [[9.83, 2.59, 11.198], [0.86, 7.148, 12.513], [5.498, 1.942, 7.621], [5.686, 7.858, 11.647], [8.511, 1.701, 11.523], [3.438, 8.223, 9.724], [2.598, 6.985, 9.254], [2.967, 0.155, 14.554], [8.62, 5.064, 6.521], [3.021, 6.167, 7.827], [3.458, 2.917, 14.299], [9.616, 4.073, 10.593], [6.248, 9.086, 10.735], [6.266, 3.983, 12.169], [5.37, 5.262, 12.65], [9.821, 6.637, 12.802], [7.203, 4.651, 11.065], [2.45, 4.68, 5.618], [6.457, 4.384, 7.85], [3.416, 8.642, 6.082], [3.221, 0.674, 7.261], [8.335, 5.844, 9.013], [1.993, 8.897, 6.878], [6.089, 3.212, 6.798], [9.924, 5.139, 13.441], [8.752, 9.887, 7.143], [2.376, 6.126, 6.312], [6.188, 8.374, 7.633], [5.011, 3.895, 5.795], [3.805, 1.552, 9.736], [2.201, 6.234, 12.158], [4.708, 1.424, 11.102], [9.232, 0.253, 5.843], [8.557, 5.286, 10.494], [0.632, 4.04, 13.443], [0.744, 7.982, 7.404], [3.233, 3.182, 7.613], [9.786, 8.64, 7.315], [1.049, 7.567, 8.941], [7.53, 5.58, 7.637], [8.826, 3.444, 6.422], [0.48, 1.343, 7.461], [0.002, 1.269, 5.901], [3.533, 9.895, 5.051], [2.388, 5.981, 10.564], [3.462, 3.5, 6.014], [7.404, 2.807, 5.951], [4.726, 8.61, 7.015], [8.807, 0.345, 8.462], [3.287, 2.171, 5.107], [7.894, 0.028, 13.637], [3.953, 1.818, 8.162], [3.63, 1.231, 12.29], [2.821, 0.724, 5.654], [1.951, 4.802, 12.861], [9.991, 2.781, 5.494], [5.477, 2.799, 11.38], [9.069, 2.975, 7.964], [5.118, 6.864, 12.775], [6.768, 6.92, 7.215], [9.789, 1.638, 8.521], [0.836, 6.633, 6.474], [3.761, 1.359, 13.942], [7.237, 9.408, 6.969], [5.48, 0.018, 10.958], [0.043, 1.793, 9.948], [0.862, 3.496, 14.936], [3.229, 7.18, 5.401], [1.272, 0.677, 5.14], [9.042, 6.533, 11.393], [7.496, 8.904, 15.904], [6.215, 8.598, 9.214], [1.699, 3.759, 18.901], [9.53, 5.32, 20.067], [0.934, 1.641, 20.082], [10.089, 5.335, 23.899], [2.032, 5.341, 23.939], [7.6, 3.593, 22.131], [2.377, 1.639, 18.667], [0.884, 0.086, 23.519], [5.85, 7.41, 14.177], [10.126, 3.585, 21.942], [2.033, 8.835, 23.939], [6.263, 8.851, 19.973], [4.834, 5.347, 23.88], [10.21, 0.046, 19.848], [3.464, 8.84, 22.404], [10.328, 3.424, 19.705], [2.854, 5.355, 18.337], [3.778, 8.797, 20.344], [4.835, 1.846, 23.882], [0.936, 8.877, 20.167], [10.126, 7.087, 21.943], [4.875, 7.092, 21.922], [6.056, 3.596, 15.975], [6.274, 1.844, 19.827], [8.717, 5.343, 22.427], [6.667, 7.036, 18.133], [8.717, 1.843, 22.426], [0.884, 7.088, 23.521], [7.602, 7.095, 22.131], [6.125, 0.095, 23.514], [4.834, 8.844, 23.878], [2.448, 8.64, 18.82], [0.886, 3.587, 23.521], [2.346, 0.087, 22.121], [4.874, 3.59, 21.926], [2.71, 2.223, 16.84], [9.681, 8.09, 17.855], [3.601, 10.406, 18.375], [6.127, 3.594, 23.514], [8.888, 1.776, 20.279], [1.012, 10.437, 18.165], [7.274, 5.345, 23.943], [3.762, 1.879, 20.127], [2.349, 3.59, 22.124], [10.089, 8.843, 23.898], [7.605, 8.867, 18.437], [7.22, 3.785, 18.509], [2.036, 1.836, 23.938], [5.366, 1.168, 14.405], [6.127, 7.095, 23.511], [6.398, 5.465, 20.366], [2.745, 5.017, 16.361], [5.26, 7.037, 19.846], [6.556, 5.074, 17.225], [1.442, 6.701, 18.943], [3.466, 1.84, 22.407], [7.277, 1.846, 23.949], [7.598, 0.096, 22.132], [5.496, 3.807, 19.935], [7.274, 8.846, 23.944], [3.465, 5.342, 22.406], [5.121, 0.112, 19.754], [2.346, 7.09, 22.119], [8.716, 8.846, 22.425], [8.848, 8.773, 20.22], [3.767, 5.346, 20.28], [7.665, 5.974, 15.786], [4.873, 0.093, 21.925], [10.094, 1.837, 23.895], [10.125, 0.083, 21.939], [10.216, 7.186, 19.8], [7.822, 1.791, 18.421], [7.714, 1.441, 15.909], [10.35, 10.054, 12.081], [1.933, 9.924, 10.908], [7.773, 9.383, 11.136], [4.8, 4.601, 18.154], [7.041, 3.301, 13.428], [0.286, 2.765, 12.486], [3.898, 7.249, 18.254], [4.326, 9.228, 15.917], [6.401, 10.495, 18.061], [7.526, 7.384, 14.856], [8.908, 0.031, 18.249], [10.043, 10.055, 15.602], [1.818, 8.482, 16.774], [6.534, 2.406, 14.855], [0.269, 9.248, 16.968], [8.904, 7.587, 13.781], [8.364, 10.388, 15.282], [2.469, 3.46, 15.656], [8.737, 10.494, 12.065], [9.558, 2.784, 18.058], [3.488, 7.019, 12.835]]}, "structure_after_r2SCAN": {"cell_angstrom": [10.5, 10.5, 29.0], "elements": "Si O O O O O Si O O O O O Si Si O Si O O O Si O O O Si O Si Si Si O O Si Si O Si Si Si O O O Si Si O Si O O Si O O O O O Si O Si O O O O Si O Si O Si O O O O O O O O O O O O O O O Hf Hf O O O O O Hf Hf Hf Hf O O O O O O O Hf O Hf Hf O Hf O Hf Hf O O O O O Hf O O O O O O Hf O O O Hf O O Hf Hf O Hf O O Hf O Hf Hf O Hf O O O O O O Hf Hf O O Ba O O O O O Ba O Ge O O O Ge Ge O Ge Ge Ge O O", "tags": "1101111100111111100001001000011101100010000010000010101010100010111001111112221212212121112122112122222122211121121221121211111222122122111222111111111111111111111111", "positions_angstrom": [[9.822, 2.567, 11.186], [0.822, 7.105, 12.513], [5.498, 1.942, 7.621], [5.709, 7.779, 11.63], [8.497, 1.688, 11.509], [3.415, 8.154, 9.794], [2.573, 6.942, 9.266], [2.833, 0.051, 14.452], [8.62, 5.064, 6.521], [3.021, 6.167, 7.827], [3.359, 2.825, 14.289], [9.622, 4.056, 10.587], [6.222, 9.041, 10.737], [6.233, 3.908, 12.152], [5.316, 5.188, 12.594], [9.781, 6.594, 12.811], [7.21, 4.576, 11.086], [2.45, 4.68, 5.618], [6.457, 4.384, 7.85], [3.416, 8.642, 6.082], [3.221, 0.674, 7.261], [8.312, 5.825, 9.028], [1.993, 8.897, 6.878], [6.089, 3.212, 6.798], [9.885, 5.092, 13.431], [8.752, 9.887, 7.143], [2.376, 6.126, 6.312], [6.188, 8.374, 7.633], [5.011, 3.895, 5.795], [3.802, 1.509, 9.72], [2.154, 6.18, 12.148], [4.663, 1.361, 11.1], [9.232, 0.253, 5.843], [8.54, 5.248, 10.5], [0.589, 3.992, 13.441], [0.744, 7.982, 7.404], [3.233, 3.182, 7.613], [9.786, 8.64, 7.315], [1.043, 7.554, 8.938], [7.53, 5.58, 7.637], [8.826, 3.444, 6.422], [0.48, 1.343, 7.461], [0.002, 1.269, 5.901], [3.533, 9.895, 5.051], [2.32, 5.915, 10.554], [3.462, 3.5, 6.014], [7.404, 2.807, 5.951], [4.726, 8.61, 7.015], [8.807, 0.345, 8.462], [3.287, 2.171, 5.107], [7.765, -0.008, 13.585], [3.953, 1.818, 8.162], [3.543, 1.212, 12.249], [2.821, 0.724, 5.654], [1.915, 4.766, 12.89], [9.991, 2.781, 5.494], [5.467, 2.719, 11.359], [9.069, 2.975, 7.964], [5.083, 6.788, 12.729], [6.768, 6.92, 7.215], [9.789, 1.638, 8.521], [0.836, 6.633, 6.474], [3.646, 1.273, 13.901], [7.237, 9.408, 6.969], [5.405, -0.066, 11.015], [0.04, 1.767, 9.949], [0.772, 3.415, 14.926], [3.229, 7.18, 5.401], [1.272, 0.677, 5.14], [9.004, 6.502, 11.403], [7.341, 8.818, 15.852], [6.178, 8.586, 9.21], [1.456, 3.643, 18.846], [9.297, 5.204, 20.032], [0.692, 1.527, 20.037], [9.849, 5.203, 23.85], [1.792, 5.209, 23.889], [7.36, 3.461, 22.081], [2.136, 1.519, 18.623], [0.644, -0.047, 23.47], [5.778, 7.312, 14.149], [9.887, 3.452, 21.892], [1.794, 8.702, 23.889], [6.027, 8.738, 19.929], [4.594, 5.215, 23.831], [9.967, -0.066, 19.804], [3.225, 8.707, 22.355], [10.093, 3.313, 19.659], [2.623, 5.242, 18.302], [3.54, 8.668, 20.293], [4.596, 1.714, 23.833], [0.695, 8.762, 20.118], [9.886, 6.955, 21.893], [4.635, 6.959, 21.872], [5.855, 3.505, 15.936], [6.025, 1.725, 19.772], [8.477, 5.21, 22.377], [6.423, 6.939, 18.08], [8.477, 1.71, 22.377], [0.645, 6.955, 23.472], [7.362, 6.962, 22.082], [5.885, -0.037, 23.464], [4.594, 8.712, 23.829], [2.209, 8.521, 18.781], [0.646, 3.454, 23.472], [2.106, -0.045, 22.071], [4.634, 3.458, 21.876], [2.61, 2.153, 16.838], [9.456, 7.988, 17.799], [3.355, 10.28, 18.326], [5.887, 3.462, 23.464], [8.647, 1.658, 20.228], [0.761, 10.334, 18.115], [7.034, 5.212, 23.894], [3.509, 1.737, 20.084], [2.109, 3.458, 22.074], [9.85, 8.711, 23.849], [7.364, 8.764, 18.396], [6.989, 3.676, 18.485], [1.796, 1.704, 23.889], [5.244, 1.072, 14.356], [5.887, 6.962, 23.461], [6.159, 5.358, 20.329], [2.61, 4.943, 16.317], [5.026, 6.928, 19.794], [6.359, 4.97, 17.197], [1.207, 6.582, 18.903], [3.226, 1.707, 22.357], [7.037, 1.714, 23.899], [7.359, -0.036, 22.083], [5.265, 3.702, 19.889], [7.034, 8.714, 23.895], [3.225, 5.21, 22.357], [4.876, -0.004, 19.696], [2.106, 6.958, 22.07], [8.477, 8.713, 22.375], [8.611, 8.648, 20.168], [3.528, 5.205, 20.226], [7.535, 5.878, 15.788], [4.633, -0.04, 21.876], [9.854, 1.704, 23.845], [9.885, -0.049, 21.89], [9.982, 7.067, 19.751], [7.586, 1.685, 18.383], [7.532, 1.347, 15.889], [10.288, 10.016, 12.156], [1.89, 9.816, 11.02], [7.751, 9.38, 11.087], [4.596, 4.541, 18.114], [6.958, 3.231, 13.442], [0.278, 2.729, 12.468], [3.655, 7.138, 18.213], [4.107, 9.073, 15.866], [6.143, 10.366, 18.002], [7.438, 7.283, 14.846], [8.66, -0.077, 18.209], [9.869, 9.994, 15.566], [1.598, 8.373, 16.722], [6.38, 2.323, 14.831], [0.05, 9.136, 16.919], [8.846, 7.507, 13.811], [8.192, 10.312, 15.236], [2.376, 3.373, 15.638], [8.686, 10.481, 12.056], [9.315, 2.687, 18.015], [3.455, 6.968, 12.792]]}, "run_times": ["melt and quench of 2 cells with the learned potential PET-MAD, 64 runs (166 atoms): 2,185 to 6,612 s each on 4 vCPUs (AMD EPYC, Intel Xeon).", "r²SCAN relaxation, 128 runs (166 atoms): 106 to 1,053 s each on 16 vCPUs (AMD EPYC, Intel Xeon).", "HSE06 single point, 4 runs (166 atoms): 388 to 528 s each on 16 vCPUs (AMD EPYC)."]}